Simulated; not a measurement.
{"formula": "MnRhPtCu", "space_group": "Pmmm", "property": "relaxed structure and formation energy", "method": {"name": "r²SCAN", "program": "dft", "known_error": "On magnetic metals in our tests, it missed measured formation enthalpies by 0.08 eV per atom and volumes by 2% on average. Its competing phases and elements may have used any of our builds. Put on one zero, their energies agreed within 0.13 meV per atom in nine of ten, but about one magnetic run in fifty ended in another state."}, "notes": ["A learned potential took the relaxation's first steps, and DFT finished it. No distortion of lower symmetry was looked for, except any that an order of spins or orbitals brings, so the crystal may be unstable against one.", "The values with spin–orbit coupling rest on a further run, with no atom moved and the spins started along c. All the others leave it out.", "The hull is built from a list of measured and predicted phases of these elements, in the same method. Most of those were relaxed by a learned potential and then loosely by DFT, which in a few left the potential's cell as it was.", "In our tests the cohesive energies of 22 transition metals missed by 0.4 eV per atom on average, and a compound carries its elements' errors in proportion.", "The states at the Fermi level are averaged over about 0.1 eV.", "Our list of phases has no other structure of this formula, so none was compared.", "r²SCAN can give a metal moments that are too large, or that the real one lacks, and can choose the wrong order."], "structure": {"cell": {"a": 3.596, "b": 3.851, "c": 3.945}, "sites": [["Mn", "1a", 0, 0, 0], ["Rh", "1f", 0.5, 0.5, 0], ["Pt", "1d", 0.5, 0, 0.5], ["Cu", "1g", 0, 0.5, 0.5]], "relaxed_in": "r²SCAN", "before_relaxation": {"source": "a calculated one from the Alexandria database", "space_group": "Pmmm", "cell": {"a": 3.604, "b": 3.882, "c": 3.956}, "sites": [["Mn", "1a", 0, 0, 0], ["Rh", "1f", 0.5, 0.5, 0], ["Pt", "1d", 0.5, 0, 0.5], ["Cu", "1g", 0, 0.5, 0.5]]}}, "values": {"formation_energy_eV_per_atom": -0.333, "energy_above_hull_meV_per_atom": 55, "cohesive_energy_eV_per_atom": 4.89, "band_gap_eV": 0.0, "states_at_fermi_level_per_eV_per_atom": 0.68, "unenhanced_sommerfeld_coefficient_mJ_per_K2_per_mol_of_atoms": 1.61, "density_g_per_cm3": 12.66, "volume_Å3_per_atom": 13.66, "magnetic_order": "antiferromagnetic", "kind_of_order_is_decided_in_this_method": true, "net_moment_μB_per_formula_unit": 0.0, "formation_energy_with_spin_orbit_eV_per_atom": -0.326, "band_gap_with_spin_orbit_eV": 0.0, "states_at_fermi_level_with_spin_orbit_per_eV_per_atom": 0.69, "dimensions_of_bonding": 3, "is_polar": false, "nearest_neighbours_Å": {"Mn–Rh": 2.63, "Pt–Cu": 2.63}, "neighbours": {"Mn": "4 Rh at 2.63 Å, 4 Pt at 2.67 Å and 4 Cu at 2.76 Å [cuboctahedron]", "Rh": "4 Mn at 2.63 Å, 4 Cu at 2.67 Å and 4 Pt at 2.76 Å [cuboctahedron]", "Pt": "4 Cu at 2.63 Å, 4 Mn at 2.67 Å and 4 Rh at 2.76 Å [cuboctahedron]", "Cu": "4 Pt at 2.63 Å, 4 Rh at 2.67 Å and 4 Mn at 2.76 Å [cuboctahedron]"}, "shortest_distances_of_other_pairs_Å": {"Mn–Mn": 3.6, "Rh–Rh": 3.6, "Pt–Pt": 3.6, "Cu–Cu": 3.6}, "lowest_mixture_of_other_formulas": [{"formula": "MnPt", "space_group": "P4/mmm", "share_of_atoms": 0.429, "formation_energy_eV_per_atom": -0.76, "structure_is_from": "the Materials Project"}, {"formula": "PtCu7", "space_group": "Fm-3m", "share_of_atoms": 0.286, "formation_energy_eV_per_atom": -0.088, "structure_is_from": "Alexandria"}, {"formula": "MnRh7", "space_group": "Fm-3m", "share_of_atoms": 0.286, "formation_energy_eV_per_atom": -0.129, "structure_is_by_analogy": true}], "energy_above_that_mixture_meV_per_atom": 55}, "notes_on_the_results": {"notes": ["The formation energy is relative to antiferromagnetic δ-Mn (lower in r²SCAN than its usual form), fcc Rh, fcc Pt and fcc Cu."]}, "run_times": {"relaxation_and_ground_state": ["The learned potential PET-OMat, first guess at the structure, which DFT may not use (4 atoms): 7 s on 4 vCPUs (Intel Xeon).", "r²SCAN single point, 15 runs (spin-polarised): from 7 s (4 atoms, 180 k-points) to 16 s (8 atoms, 294 k-points, light settings) on 4 vCPUs (AMD EPYC), summing to 3.1 min.", "r²SCAN single point, 2 runs (8 atoms, spin-polarised): 16 s (784 k-points) and 17 s (800 k-points) on 16 vCPUs (AMD EPYC).", "r²SCAN relaxation, 4 runs (spin-polarised, 5 steps): from 10 s (4 atoms, 686 k-points) to 29 s (4 atoms, 3,744 k-points) on 16 vCPUs (AMD EPYC), summing to 81 s.", "r²SCAN single point with band energies (8 atoms, 784 k-points, bands at 322 k-points, spin-polarised): 19 s on 16 vCPUs (AMD EPYC).", "r²SCAN single point with density of states (8 atoms, 192 k-points, 1,536-point k-mesh for the density of states, spin-polarised): 16 s on 16 vCPUs (AMD EPYC).", "r²SCAN+SOC single point with density of states (8 atoms, 192 k-points, 1,536-point k-mesh for the density of states): 38 s on 16 vCPUs (AMD EPYC).", "Together these used 63 vCPU-minutes."]}}